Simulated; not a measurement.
{"formula": "Ni3Cu3Al2", "space_group": "Pmmm", "property": "plasma frequency and Fermi velocity", "method": {"name": "r²SCAN", "program": "The DFT code and BoltzTraP2 26.3.1", "known_error": "In our tests on 28 metals, its plasma frequencies missed the measured ones by 13% in the median and were mostly too high, most of all in the magnets Fe and FeSn, at 1.7 and 2.6 times the measured."}, "notes": ["BoltzTraP2 interpolated the bands from 940 irreducible k-points. The sums over the Fermi surface are at 300 K, without spin–orbit coupling. The plasma frequency is Drude's, unscreened. All electrons are taken to have one mean free path λ, which isn't calculated. Correlations that make electrons heavier are left out."], "values": {"plasma_frequency_eV": 4.61, "rms_fermi_velocity_1e5_m_per_s": 5.55, "resistivity_times_mean_free_path_1e-16_ohm_m2": 14.0, "lowest_plasma_frequency_eV": 3.59, "highest_plasma_frequency_eV": 5.19, "resistivity_times_mean_free_path_along_best_axis_1e-16_ohm_m2": 11.3, "resistivity_times_mean_free_path_along_worst_axis_1e-16_ohm_m2": 19.9}, "structure": {"cell": {"a": 3.6, "b": 3.673, "c": 6.9}, "sites": [["Ni", "1a", 0, 0, 0], ["Ni", "1c", 0, 0, 0.5], ["Ni", "1f", 0.5, 0.5, 0], ["Cu", "1h", 0.5, 0.5, 0.5], ["Cu", "2r", 0, 0.5, 0.2478], ["Al", "2s", 0.5, 0, 0.2426]], "relaxed_in": "r²SCAN", "starting_structure": "a calculated one from the Alexandria database"}, "ground_state": {"method": "r²SCAN", "program": "dft", "energy_above_hull_meV_per_atom": 24, "magnetic_order": "none"}, "notes_on_the_results": {"notes": ["The plasma frequency is 5.19 eV along c, 4.90 along a and 3.59 along b, with a root mean square of 4.61. On their own k-mesh, these sums have 0.30 states per eV and atom at the Fermi level.", "The resistivity times λ is 11.3 × 10⁻¹⁶ Ω m² along c, 13.1 along a and 19.9 along b, with a harmonic mean of 14.0."]}, "run_times": {"this_property": ["r²SCAN single point with band energies (8 atoms, 486 k-points, bands at 150 k-points): 18 s on 4 vCPUs (AMD EPYC).", "r²SCAN single point with band energies, 4 runs (8 atoms, 486 k-points): from 8 s (bands at 364 k-points) to 17 s (bands at 320 k-points) on 16 vCPUs, summing to 52 s.", "BoltzTraP2, band interpolation and Boltzmann transport, 3 runs (8 atoms, 6 bands): from 7 s (364 irreducible k-points) to 9 s (940 irreducible k-points) on 4 vCPUs (AMD EPYC), summing to 25 s.", "Together these used 17 vCPU-minutes."]}}